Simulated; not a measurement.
{"formula": "Rb2AsP2", "space_group": "Fmmm", "property": "orbital make-up of the electronic states", "method": {"name": "r²SCAN+rVV10, with Löwdin's projections of the states", "program": "our DFT code", "known_error": "In our tests on 61 crystals, our DFT code and VASP agreed within 0.05 eV on a centre and 1 point on a share nine times in ten, but another choice of orbitals often changes a share by 10 to 60% of itself, and typically moves a centre by 0.1 eV, or by 0.3 for an early metal's d and 0.7 for a metal's p."}, "notes": ["Our DFT code projects the states on free atoms' orbitals, made orthogonal by Löwdin's method, and our own script averages over energy, so counts and shares are approximate.", "A shell's centre is the mean energy of the middle 80% of its filled states, over all its element's atoms, and its marks are the means around their 10% and 90% points. Its count includes its share of the bonds, so a formally empty shell has one too.", "Energies are from the valence-band top, and states are counted down to −17 eV. A shell may have gaps between its marks, so its centre is a mean and needn't be a level. Weight in a distant band can pull a mark far out, and the centre too.", "The shares of the highest filled and the lowest empty state are means over any states that are degenerate with them. Those within 0.3 eV can differ, since a flatter band nearby can outweigh that state.", "The rest of the states lies in shells that aren't named, such as most elements' outer s, or in no orbital, as between the atoms. At the lowest empty state it is so large that the named shells are a poor description. Most metals' empty p shells aren't projected on, so their neighbours' counts and shares take in part of that weight.", "These states are calculated without spin–orbit coupling, which would split Rb 4p."], "caution": "The crystal's structure or ground state is in some doubt; see the notes after the results.", "values": {"filled_shells": {"Rb 4p": {"electrons_per_atom": 6.0, "centre_eV": -12.12, "lower_mark_eV": -12.5, "upper_mark_eV": -11.8}, "As 4s": {"electrons_per_atom": 1.7, "centre_eV": -11.08, "lower_mark_eV": -14.1, "upper_mark_eV": -5.3}, "As 4p": {"electrons_per_atom": 3.7, "centre_eV": -3.32, "lower_mark_eV": -8.6, "upper_mark_eV": -0.9}, "P 3p": {"electrons_per_atom": 3.8, "centre_eV": -3.37, "lower_mark_eV": -8.9, "upper_mark_eV": -0.8}}, "shares_within_0.3_eV_of_the_valence_band_top_percent": {"P 3p": 93, "As 4p": 1, "the rest": 7}, "shares_within_0.3_eV_of_the_conduction_band_bottom_percent": {"P 3p": 44, "As 4p": 23, "As 4s": 4, "the rest": 29}, "shares_of_the_highest_filled_state_percent": {"P 3p": 95, "the rest": 5}, "shares_of_the_lowest_empty_state_percent": {"P 3p": 39, "As 4p": 10, "the rest": 51}}, "structure": {"cell": {"a": 9.09, "b": 9.745, "c": 14.566}, "sites": [["Rb", "8f", 0.25, 0.25, 0.25], ["Rb", "8h", 0, 0.2227, 0], ["As", "8i", 0, 0, 0.3453], ["P", "16n", 0.2147, 0, 0.4263]], "relaxed_in": "r²SCAN+rVV10", "starting_structure": "a calculated one from the Open Quantum Materials Database"}, "ground_state": {"method": "r²SCAN+rVV10", "program": "our DFT code", "energy_above_hull_meV_per_atom": 14, "magnetic_order": "none"}, "notes_on_the_results": {"notes": ["The highest energy at which Rb 4p holds most of the states is −11.56 eV, and the next band begins 1.30 eV above that.", "The remaining notes are on the crystal's structure and ground state.", "At its size, the gap in r²SCAN+rVV10 is typically 20 to 40% too narrow, by our tests, and can be under half the real one."]}, "run_times": {"this_property": ["Our DFT code, r²SCAN+rVV10 single point with density of states (10 atoms, 5×5×5 k-mesh, 9×9×9 k-mesh for the density of states): 48 s on 16 vCPUs (Intel Xeon)."]}}